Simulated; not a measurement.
{"formula": "CoRe2O8", "space_group": "P-3m1", "property": "electric field gradients and quadrupole couplings", "method": {"name": "r²SCAN+U+rVV10 (U = 2.3 eV on Co)", "program": "dft", "known_error": "In our tests on 74 crystals, none a known magnet or with a U, 83 quadrupole couplings lay typically 10% from the measured ones, but small ones can be far off, and in four salts with nearly degenerate d orbitals Fe's Mössbauer splittings were mostly 1.6 to 3 times too large."}, "notes": ["The gradients are for atoms at rest. Vzz is the tensor's principal value of largest size. A coupling is the size of eQVzz/h, for the isotope's tabulated quadrupole moment Q (Stone, IAEA, INDC(NDS)-0833, 2021). A site's number counts its element's sites in the structure's order. The gradients are calculated with harder PAW data than usual, which can change the gradients at elements other than Re by about a tenth.", "Spin–orbit coupling is left out, which can move the gradients at and beside Re. In our tests it moved some heavy elements' by next to nothing, and Bi's in Bi₂Se₃ by over half.", "The gradients are those of the magnetic state, whose order, uneven filling of the orbitals or slight distortion can give a site a gradient or an asymmetry that the structure's symmetry forbids. Where it makes a site's atoms differ, the largest is given. An NQR line leaves out the hyperfine field of that order, which would split it.", "The remaining notes are on the crystal's structure and ground state.", "In our tests on oxides, the gap in r²SCAN with a U missed measured ones by 0.5 eV on average, and was about as often too wide as too narrow.", "r²SCAN+U+rVV10 can choose the wrong magnetic order, or give one to a crystal that really has none."], "caution": "The crystal's structure or ground state is in some doubt; see the notes after the results.", "structure": {"cell": {"a": 5.749, "c": 5.901}, "sites": [["Co", "1a", 0, 0, 0], ["Re", "2d", "1/3", "2/3", 0.291], ["O", "2d", "1/3", "2/3", 0.581], ["O", "6i", 0.1692, 0.8308, 0.195]], "relaxed_in": "r²SCAN+U+rVV10 (U = 2.3 eV on Co)", "starting_structure": "a calculated one from the Materials Project"}, "values": {"sites": {"Co": {"Vzz_1e21_V_per_m2": 10.3, "asymmetry": 0.0, "isotope": "59Co", "quadrupole_coupling_size_MHz": 105, "highest_NQR_line_MHz": 22.4}, "Re": {"Vzz_1e21_V_per_m2": 3.27, "asymmetry": 0.0, "Vzz_axis": "along c (towards a neighbouring O)", "isotope": "187Re", "quadrupole_coupling_size_MHz": 154, "highest_NQR_line_MHz": 46.1}, "O1": {"Vzz_1e21_V_per_m2": 2.09, "asymmetry": 0.0, "isotope": "17O", "quadrupole_coupling_size_MHz": 1.29, "highest_NQR_line_MHz": 0.388}, "O2": {"Vzz_1e21_V_per_m2": 4.56, "asymmetry": 0.15, "isotope": "17O", "quadrupole_coupling_size_MHz": 2.82, "highest_NQR_line_MHz": 0.843}}}, "ground_state": {"method": "r²SCAN+U+rVV10", "program": "dft", "energy_above_hull_meV_per_atom": 0, "magnetic_order": "ferromagnetic", "kind_of_order_is_decided_in_this_method": false}, "notes_on_the_results": {"notes": ["By Löwdin's projections, Re's d orbitals hold 4.57 electrons, and dxy + dx²−y² − (dxz + dyz)/2 − dz² is −0.03, with z along the axis of Vzz. These counts move charge from anions to cations, so they compare only between sites with like neighbours, and to about 0.03 electron. A positive imbalance makes Vzz more positive, but uneven p orbitals, which aren't counted, often outweigh it.", "The remaining notes are on the crystal's structure and ground state.", "The magnetic order is undecided, since the lowest states are too close to rank with confidence.", "The gap depends on the order: in r²SCAN+U+rVV10 and on the same k-points, another state, with opposed spins and no net moment, has a gap that is 0.07 eV wider.", "The electrons with a U may settle in several states, and this is the lowest that a search found in this cell."]}, "run_times": {"this_property": ["r²SCAN+U+rVV10 single point with electric field gradients (11 atoms, 384 k-points, spin-polarised, 800 eV cutoff): 33 s on 16 vCPUs (AMD EPYC).", "r²SCAN+U+rVV10 single point (11 atoms, 384 k-points, spin-polarised): 17 s on 16 vCPUs (AMD EPYC).", "Together these used 13 vCPU-minutes."]}}